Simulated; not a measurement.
{"material": "amorphous SiO₂/largely crystalline HfO₂ with an oxide layer of 75% Sn and 25% Ge", "family": "dipole layers between amorphous silica and largely crystalline hafnia", "design": {"dopant": "Sn", "codopant": "Ge", "share": 25}, "added_cations_1e14_per_cm2": {"Ge": 1.81, "Sn": 5.44}, "method": "Learned potentials made this structure. NEP89 quenched the two films, and PET-MAD relaxed them, and then, with every mass set to 25 u, melted the middle of the stack at 5000 K, held it at 3200 K for 4.5 ps, cooled it to 1400 K in 9 ps and then to 100 K, and relaxed it. r²SCAN at 500 eV (PAW, Γ point, dipole correction) then relaxed it for up to 12 steps, towards 0.12 eV/Å. Atoms tagged 0 stayed where the potentials put them, and those tagged 2 moved as one body. The undoped stacks' and crystalline oxides' values were calculated beforehand in the DFT code, with the same PAW files. A threshold shift is the vacuum step of a blank, which is the same stack with a layer of HfO₂, less this stack's.", "check_against_measurements": "This method missed its check: for six elements, differences between mean shifts were 0.32 V off, where 0.25 was allowed and predicting no change gives 0.44. That supports a large change's direction, and not its size. The other quantities are unchecked. No measured shift was compared for Ge. No measured shift was compared for Sn.", "limits": "There is no silicon channel, gate metal or fixed charge, and the layer was put at the interface by hand. The potentials have no explicit long-range electrostatics. PET-MAD's energies favour large dipoles more than r²SCAN's do, so it probably exaggerates differences between layers. The slab's free faces can set its gap. The melt's height is fixed by an assumed volume for each oxide, which the added thickness mostly repeats.", "note": "This is one small glass. Its step scatters from glass to glass by 0.6 to 1.2 V, depending on the layer, so only the mean of many is a prediction. A state's shares are as the DFT code divides it among the atoms, and another division would give other shares.", "zero_of_the_shifts": "The blank only adds HfO₂ to HfO₂, which should shift nothing, yet its vacuum step lies 0.26 ± 0.05 V from that of the stack with no layer, for an unknown cause. So the zero of these shifts is unsure by about that much, and those from the blank were mostly more negative than the measured ones.", "threshold_shift_of_all_cells_V": {"mean": 0.03, "standard_error": 0.074, "cells": 123, "mean_from_the_stack_with_no_layer": 0.295}, "r2SCAN": {"vacuum_step_hafnia_less_silica_eV": -1.459, "slab_gap_eV": 2.777, "highest_filled_state_shares": {"O": 0.95, "Si": 0.0, "Hf": 0.05, "Ge": 0.0, "Sn": 0.0}, "lowest_empty_state_shares": {"O": 0.6, "Si": 0.03, "Hf": 0.02, "Ge": 0.03, "Sn": 0.32}, "threshold_shift_V": -0.158, "largest_force_left_eV_per_angstrom": 0.074, "dopants": {"Ge": {"effective_coordination_number": 3.95, "oxygen_bond_angstrom": 1.754, "share_of_its_oxygens_on_Si": 0.43, "share_of_its_oxygens_on_Hf": 0.14}, "Sn": {"effective_coordination_number": 4.39, "oxygen_bond_angstrom": 1.987, "share_of_its_oxygens_on_Si": 0.57, "share_of_its_oxygens_on_Hf": 0.24}}, "Si_O_Si_bridges": 40, "oxygens_on_one_Si": 17, "O_O_bonds": 0}, "structure_from_the_learned_potentials": {"cell_angstrom": [10.5, 10.5, 29.0], "elements": "O O O O Si O Si O O O O O Si O O Si Si Si O Si Si O O O Si O Si O O Si O O O Si O O O O O Si Si O O Si O O O O O Si Si O O O O O O Si Si O Si O O O Si Si O O Si O O Si O O Hf Hf O O O O O O O O O Hf Hf O Hf O Hf Hf Hf Hf O O Hf O Hf O O O O O O O O Hf Hf O Hf Hf Hf O O O Hf O O O O O O Hf O Hf O O O O O O Hf Hf O O O Hf O O O O Hf Hf O Ge Sn O Sn O O O O Sn Sn Ge O O O O O O O Sn O O Sn O", "tags": "101100001101111010111001000011101101111100010001011101000000111001010010112112121122211212111222212212111212222211222221211211111212212111122212111111111111111111111111", "positions_angstrom": [[4.553, 7.626, 10.478], [8.443, 6.073, 7.666], [6.541, 1.284, 16.615], [5.192, 10.034, 11.632], [9.724, 2.888, 8.147], [2.887, 0.908, 7.852], [4.263, 3.494, 6.819], [10.034, 6.24, 5.656], [2.066, 6.987, 10.122], [4.194, 1.239, 14.006], [4.219, 4.968, 6.152], [8.988, 6.298, 10.426], [3.563, 1.812, 9.081], [3.797, 5.076, 10.227], [4.473, 3.847, 12.389], [7.697, 0.242, 5.677], [2.929, 1.732, 14.924], [8.454, 5.959, 6.032], [8.51, 3.338, 11.723], [3.287, 3.911, 11.228], [6.927, 10.154, 16.748], [3.634, 6.554, 8.014], [2.22, 6.694, 5.85], [6.724, 1.759, 10.731], [1.938, 1.7, 6.765], [7.77, 4.581, 5.442], [6.352, 8.117, 5.936], [4.83, 7.526, 5.792], [7.549, 4.214, 9.516], [5.892, 0.381, 10.427], [10.012, 2.952, 13.809], [3.028, 2.708, 6.063], [8.923, 8.79, 8.816], [8.733, 5.331, 9.125], [8.655, 2.882, 6.96], [9.04, 2.056, 9.4], [6.409, 6.812, 15.311], [2.512, 6.924, 18.057], [3.034, 2.44, 10.518], [7.909, 2.81, 10.321], [7.491, 9.409, 8.32], [9.236, 10.458, 5.233], [0.541, 7.594, 7.751], [1.498, 8.239, 10.976], [6.641, 9.567, 5.204], [3.904, 3.24, 8.412], [10.012, 4.357, 8.782], [6.836, 9.823, 9.705], [6.643, 8.289, 7.519], [3.561, 6.572, 9.659], [8.402, 3.276, 13.317], [2.722, 8.908, 11.814], [7.672, 0.173, 7.311], [0.242, 7.782, 11.853], [0.144, 10.117, 7.518], [0.609, 8.67, 5.349], [5.844, 3.1, 6.648], [0.024, 8.908, 8.599], [0.727, 7.261, 6.15], [7.322, 1.73, 5.125], [9.442, 6.8, 11.963], [7.285, 4.251, 17.695], [1.902, 4.364, 11.926], [1.306, 0.767, 5.593], [0.179, 10.134, 5.888], [4.346, 8.628, 11.793], [0.671, 2.4, 7.566], [5.525, 3.59, 15.098], [3.73, 6.478, 6.417], [7.495, 7.1, 5.39], [4.753, 0.806, 9.398], [7.357, 3.101, 6.031], [4.996, 5.326, 20.263], [7.51, 5.253, 20.023], [7.429, 7.088, 23.447], [1.03, 3.622, 19.766], [10.39, 7.115, 18.04], [8.577, 1.838, 23.875], [3.89, 5.835, 14.584], [8.903, 3.59, 22.062], [9.421, 1.735, 16.445], [10.319, 8.703, 20.205], [3.327, 5.335, 23.873], [0.93, 3.586, 21.869], [0.89, 8.838, 23.828], [1.404, 10.498, 19.764], [9.232, 1.699, 18.441], [8.578, 8.836, 23.875], [6.33, 3.612, 19.648], [6.178, 3.59, 21.863], [3.85, 8.612, 18.138], [3.571, 2.047, 18.387], [1.211, 7.074, 19.74], [7.43, 3.588, 23.449], [3.333, 8.842, 23.872], [6.137, 8.84, 23.816], [4.769, 8.84, 22.342], [2.677, 3.328, 14.39], [10.021, 8.839, 22.353], [3.332, 1.839, 23.871], [7.596, 8.914, 20.102], [3.649, 3.588, 22.054], [10.458, 10.478, 18.359], [10.012, 3.616, 18.38], [5.055, 6.892, 18.3], [3.653, 7.089, 22.062], [2.288, 5.356, 20.15], [4.768, 1.84, 22.342], [7.432, 0.087, 23.448], [0.888, 1.84, 23.83], [10.02, 1.84, 22.354], [2.182, 3.587, 23.452], [6.36, 0.031, 19.727], [2.376, 8.699, 19.856], [8.902, 7.092, 22.057], [6.132, 5.339, 23.819], [2.182, 7.088, 23.453], [6.179, 7.087, 21.861], [0.931, 7.091, 21.868], [4.856, 3.665, 18.274], [3.652, 0.091, 22.055], [2.23, 1.891, 19.91], [5.02, 1.699, 20.015], [2.187, 0.088, 23.454], [5.712, 9.662, 17.797], [6.402, 7.111, 19.785], [1.563, 0.955, 14.642], [10.288, 1.829, 20.219], [7.554, 2.019, 19.621], [0.885, 5.343, 23.82], [1.252, 5.305, 15.318], [8.575, 5.341, 23.872], [4.766, 5.338, 22.344], [3.665, 5.33, 18.686], [6.136, 1.841, 23.816], [5.036, 8.879, 20.123], [10.253, 5.435, 20.166], [8.893, 5.368, 18.536], [7.88, 0.057, 18.24], [8.905, 0.088, 22.063], [0.931, 0.088, 21.873], [6.18, 0.088, 21.862], [9.014, 8.834, 18.622], [10.016, 5.342, 22.348], [6.579, 9.911, 15.008], [4.77, 7.374, 14.856], [0.906, 4.47, 13.581], [4.823, 8.008, 13.211], [5.991, 1.447, 14.752], [0.902, 9.284, 9.879], [8.956, 5.588, 16.398], [3.436, 1.8, 16.419], [8.224, 9.068, 16.496], [8.372, 8.734, 14.43], [7.091, 4.98, 15.825], [4.23, 4.226, 14.074], [8.257, 7.605, 12.768], [3.026, 0.024, 18.365], [7.802, 4.553, 14.042], [9.28, 10.323, 13.667], [3.978, 8.321, 16.06], [2.354, 3.74, 18.199], [7.604, 1.944, 13.767], [10.125, 1.115, 14.794], [7.874, 7.152, 18.394], [10.233, 8.139, 14.953], [0.092, 6.647, 16.07], [9.948, 5.538, 12.837]]}, "structure_after_r2SCAN": {"cell_angstrom": [10.5, 10.5, 29.0], "elements": "O O O O Si O Si O O O O O Si O O Si Si Si O Si Si O O O Si O Si O O Si O O O Si O O O O O Si Si O O Si O O O O O Si Si O O O O O O Si Si O Si O O O Si Si O O Si O O Si O O Hf Hf O O O O O O O O O Hf Hf O Hf O Hf Hf Hf Hf O O Hf O Hf O O O O O O O O Hf Hf O Hf Hf Hf O O O Hf O O O O O O Hf O Hf O O O O O O Hf Hf O O O Hf O O O O Hf Hf O Ge Sn O Sn O O O O Sn Sn Ge O O O O O O O Sn O O Sn O", "tags": "101100001101111010111001000011101101111100010001011101000000111001010010112112121122211212111222212212111212222211222221211211111212212111122212111111111111111111111111", "positions_angstrom": [[4.508, 7.612, 10.412], [8.443, 6.073, 7.666], [6.308, 0.922, 16.43], [5.199, 9.938, 11.643], [9.724, 2.888, 8.147], [2.887, 0.908, 7.852], [4.263, 3.494, 6.819], [10.034, 6.24, 5.656], [2.017, 6.963, 10.093], [4.088, 0.996, 13.686], [4.219, 4.968, 6.152], [8.98, 6.214, 10.394], [3.514, 1.808, 9.068], [3.727, 5.056, 10.194], [4.362, 3.619, 12.216], [7.697, 0.242, 5.677], [2.792, 1.382, 14.602], [8.454, 5.959, 6.032], [8.53, 3.21, 11.629], [3.156, 3.863, 11.115], [6.657, 9.772, 16.512], [3.634, 6.554, 8.014], [2.22, 6.694, 5.85], [6.686, 1.717, 10.666], [1.938, 1.7, 6.765], [7.77, 4.581, 5.442], [6.352, 8.117, 5.936], [4.83, 7.526, 5.792], [7.526, 4.157, 9.452], [5.845, 0.332, 10.437], [9.86, 2.728, 13.728], [3.028, 2.708, 6.063], [8.919, 8.794, 8.818], [8.706, 5.29, 9.091], [8.655, 2.882, 6.96], [9.033, 2.005, 9.346], [6.122, 6.453, 15.162], [2.237, 6.462, 17.782], [2.804, 2.425, 10.405], [7.877, 2.74, 10.238], [7.491, 9.409, 8.32], [9.236, 10.458, 5.233], [0.541, 7.594, 7.751], [1.446, 8.185, 10.981], [6.641, 9.567, 5.204], [3.904, 3.24, 8.412], [10.012, 4.357, 8.782], [6.784, 9.802, 9.68], [6.643, 8.289, 7.519], [3.512, 6.555, 9.634], [8.262, 3.043, 13.193], [2.679, 8.857, 11.802], [7.672, 0.173, 7.311], [0.205, 7.66, 11.851], [0.144, 10.117, 7.518], [0.609, 8.67, 5.349], [5.844, 3.1, 6.648], [0.024, 8.908, 8.599], [0.727, 7.261, 6.15], [7.322, 1.73, 5.125], [9.412, 6.663, 11.923], [7.06, 3.797, 17.414], [1.808, 4.358, 11.85], [1.306, 0.767, 5.593], [0.179, 10.134, 5.888], [4.298, 8.56, 11.748], [0.671, 2.4, 7.566], [5.321, 3.303, 14.935], [3.73, 6.478, 6.417], [7.495, 7.1, 5.39], [4.647, 0.787, 9.498], [7.357, 3.101, 6.031], [4.719, 4.841, 19.952], [7.253, 4.769, 19.747], [7.139, 6.582, 23.147], [0.778, 3.129, 19.466], [10.12, 6.685, 17.798], [8.286, 1.333, 23.575], [3.622, 5.556, 14.285], [8.613, 3.084, 21.762], [9.198, 1.228, 16.169], [10.037, 8.221, 19.927], [3.036, 4.829, 23.573], [0.639, 3.08, 21.569], [0.6, 8.332, 23.528], [1.106, 10.031, 19.473], [8.952, 1.229, 18.162], [8.288, 8.331, 23.575], [6.066, 3.146, 19.351], [5.887, 3.085, 21.563], [3.558, 8.161, 17.895], [3.313, 1.559, 18.092], [0.946, 6.6, 19.468], [7.139, 3.082, 23.149], [3.042, 8.336, 23.572], [5.846, 8.334, 23.516], [4.478, 8.335, 22.042], [2.516, 3.009, 14.186], [9.73, 8.333, 22.053], [3.041, 1.333, 23.571], [7.304, 8.426, 19.819], [3.358, 3.082, 21.754], [10.167, 9.989, 18.067], [9.749, 3.131, 18.102], [4.783, 6.413, 17.99], [3.362, 6.583, 21.762], [2.019, 4.857, 19.839], [4.478, 1.334, 22.042], [7.142, -0.419, 23.148], [0.597, 1.334, 23.53], [9.73, 1.334, 22.054], [1.892, 3.081, 23.152], [6.077, -0.447, 19.453], [2.095, 8.233, 19.588], [8.611, 6.586, 21.757], [5.842, 4.833, 23.519], [1.892, 6.582, 23.153], [5.888, 6.581, 21.561], [0.641, 6.585, 21.568], [4.597, 3.189, 17.972], [3.362, -0.415, 21.755], [1.968, 1.411, 19.621], [4.74, 1.206, 19.71], [1.896, -0.418, 23.154], [5.42, 9.257, 17.516], [6.12, 6.614, 19.486], [1.438, 0.617, 14.223], [10.024, 1.313, 19.914], [7.287, 1.561, 19.355], [0.594, 4.837, 23.52], [1.085, 4.97, 15.244], [8.284, 4.835, 23.572], [4.475, 4.832, 22.044], [3.389, 4.846, 18.373], [5.846, 1.335, 23.516], [4.75, 8.384, 19.816], [9.994, 4.951, 19.878], [8.656, 4.903, 18.273], [7.603, -0.401, 17.997], [8.614, -0.418, 21.763], [0.64, -0.418, 21.573], [5.889, -0.418, 21.562], [8.727, 8.359, 18.36], [9.726, 4.836, 22.048], [6.4, 9.639, 14.755], [4.531, 7.051, 14.667], [0.785, 4.212, 13.475], [4.745, 7.812, 13.104], [5.837, 1.164, 14.551], [0.849, 9.262, 9.917], [8.754, 5.195, 16.142], [3.264, 1.326, 16.106], [7.904, 8.626, 16.265], [8.215, 8.516, 14.245], [6.861, 4.669, 15.618], [4.055, 3.939, 13.89], [8.135, 7.397, 12.63], [2.704, -0.445, 18.058], [7.582, 4.318, 13.832], [9.122, 10.054, 13.403], [3.659, 7.959, 15.832], [2.09, 3.235, 17.888], [7.45, 1.701, 13.575], [10.028, 0.807, 14.519], [7.598, 6.665, 18.115], [10.077, 7.94, 14.858], [-0.15, 6.323, 15.818], [9.879, 5.441, 12.884]]}, "run_times": ["melt and quench of 2 cells with the learned potential PET-MAD, 64 runs (168 atoms): 3,478 to 8,667 s each on 4 vCPUs (AMD EPYC).", "r²SCAN relaxation, 128 runs (168 atoms): 98 to 833 s each on 16 vCPUs (AMD EPYC, Intel Xeon).", "HSE06 single point, 4 runs (168 atoms): 520 to 907 s each on 16 vCPUs (AMD EPYC, Intel Xeon)."]}